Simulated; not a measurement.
{"formula": "Ti5VCo6", "space_group": "Immm", "property": "plasma frequency and Fermi velocity", "method": {"name": "r²SCAN", "program": "The DFT code and BoltzTraP2 26.3.1", "known_error": "In our tests on 28 metals, its plasma frequencies missed the measured ones by 13% in the median and were mostly too high, most of all in the magnets Fe and FeSn, at 1.7 and 2.6 times the measured."}, "notes": ["BoltzTraP2 interpolated the bands from 4232 irreducible k-points. The sums over the Fermi surface are at 300 K, without spin–orbit coupling. The plasma frequency is Drude's, unscreened. All electrons are taken to have one mean free path λ, which isn't calculated. Correlations that make electrons heavier are left out.", "These are the figures of the magnetic order that is given, and can change much with that order.", "The remaining notes are on the crystal's structure and ground state.", "r²SCAN can give a metal moments that are too large, or that the real one lacks, and can choose the wrong order."], "values": {"plasma_frequency_eV": 3.47, "rms_fermi_velocity_1e5_m_per_s": 3.45, "resistivity_times_mean_free_path_1e-16_ohm_m2": 15.3, "lowest_plasma_frequency_eV": 3.38, "highest_plasma_frequency_eV": 3.53, "resistivity_times_mean_free_path_along_best_axis_1e-16_ohm_m2": 14.5, "resistivity_times_mean_free_path_along_worst_axis_1e-16_ohm_m2": 16.5, "spin_polarisation_of_current_percent": 43}, "structure": {"cell": {"a": 4.2, "b": 5.96, "c": 12.58}, "sites": [["Ti", "2a", 0, 0, 0], ["Ti", "4i", 0, 0, 0.3399], ["Ti", "4j", 0.5, 0, 0.1683], ["V", "2d", 0.5, 0, 0.5], ["Co", "4h", 0, 0.2572, 0.5], ["Co", "8l", 0, 0.2471, 0.168]], "relaxed_in": "r²SCAN", "starting_structure": "a calculated one from the Alexandria database"}, "ground_state": {"method": "r²SCAN", "program": "dft", "energy_above_hull_meV_per_atom": 0, "magnetic_order": "ferromagnetic"}, "notes_on_the_results": {"notes": ["The plasma frequency is 3.53 eV along a, 3.49 along b and 3.38 along c, with a root mean square of 3.47.", "The resistivity times λ is 14.5 × 10⁻¹⁶ Ω m² along a, 15.0 along b and 16.5 along c, with a harmonic mean of 15.3.", "The mean plasma frequency is 2.93 eV for the majority spin and 1.84 eV for the minority spin, which add in squares. In these sums the two spins have 0.43 and 0.08 states per eV and atom, with root-mean-square velocities of 3.17 and 4.71 × 10⁵ m/s. With one relaxation time, the current's spin polarisation is 43%, in favour of the majority spin."]}, "run_times": {"this_property": ["r²SCAN single point with band energies, 22 runs (12 atoms, 540 k-points, spin-polarised): from 25 s (bands at 93 k-points) to 48 s (bands at 320 k-points) on 16 vCPUs (AMD EPYC), summing to 14 min.", "BoltzTraP2, band interpolation and Boltzmann transport, 4 runs (12 atoms, 16 bands): from 5 s (93 irreducible k-points) to 15 s (1,513 irreducible k-points) on 4 vCPUs (Intel Xeon), summing to 33 s.", "BoltzTraP2, band interpolation and Boltzmann transport (12 atoms, 16 bands, 4,232 irreducible k-points): 1.7 min on 32 vCPUs (AMD EPYC).", "Together these used 4.6 vCPU-hours."]}}